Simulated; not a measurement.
{"formula": "SrZn(OH)4·H2O", "space_group": "P-1", "property": "large polarons", "method": {"name": "r²SCAN, by Fröhlich's model and Feynman's solution of it, from the band masses, the Born charges and the vibrations at Γ", "program": "dft", "known_error": "In our tests on six simple semiconductors and halides, the electrons' coupling lay within 20% of the value that follows from measurements in five (listed by Devreese, arXiv:cond-mat/0004497) and was half of it in CuCl (whose measured phonon we took from memory), and holes, edges of d or f bands and compounds of Pb, Bi or Po weren't tested."}, "notes": ["Masses are in electron masses, at the polar phonons' energy from each band edge, and α is the Fröhlich coupling. The model leaves out short-range forces, which can trap a carrier whatever its α.", "Here k is in the reciprocal vectors of the cell that is given.", "The remaining notes are on the crystal's structure and ground state.", "The gap in r²SCAN is typically 20 to 30% too narrow, by our tests."], "caution": "Some of these results are doubtful; see the notes after them.", "values": {"electron_frohlich_coupling": 2.62, "electron_polaron_binding_meV": 153, "electron_polaron_mass_m_e": 0.79, "hole_frohlich_coupling": null, "hole_polaron_binding_meV": null, "hole_polaron_mass_m_e": null, "mean_longitudinal_polar_phonon_meV": 56}, "structure": {"cell": {"a": 6.166, "b": 6.324, "c": 7.764, "alpha": 74.98, "beta": 65.69, "gamma": 71.86}, "sites": [["Sr", "2i", 0.058, 0.4071, 0.2523], ["Zn", "2i", 0.4049, 0.7608, 0.23], ["O", "2i", 0.1771, 0.7861, 0.106], ["O", "2i", 0.1829, 0.8961, 0.7098], ["O", "2i", 0.247, 0.3256, 0.9091], ["O", "2i", 0.2805, 0.5144, 0.4307], ["O", "2i", 0.3341, 0.0324, 0.3393], ["H", "2i", 0.0511, 0.017, 0.7782], ["H", "2i", 0.1813, 0.1985, 0.9255], ["H", "2i", 0.236, 0.8129, 0.9682], ["H", "2i", 0.234, 0.9575, 0.5692], ["H", "2i", 0.4194, 0.3987, 0.4448], ["H", "2i", 0.49, 0.0598, 0.3182]], "relaxed_in": "r²SCAN", "starting_structure": "a calculated one from the Materials Project"}, "ground_state": {"method": "r²SCAN", "program": "dft", "energy_above_hull_meV_per_atom": 0, "magnetic_order": "none"}, "notes_on_the_results": {"notes": ["ε∞ is 2.53 and ε₀ is 6.21, and 1/ε∞ − 1/ε₀, as a mean over directions, is 0.233. The longitudinal polar modes that screen most lie between 24 and 107 meV. One mean stands for them only roughly.", "Electrons, at Γ: the conductivity mass is 0.47, and α uses ⟨√m⟩² = 0.47. Summed over the polar modes, α is 2.62, and with a mean phonon of 56 meV the length √(ħ/2mω) is 12.1 Å. The polaron is bound by 153 meV, and its mass is 0.79.", "Holes, at the zone-boundary point k = (0, 0, 0.5): the conductivity mass is 4.1, and α uses ⟨√m⟩² = 5.9. Summed over the polar modes, α is 9.45, and with a mean phonon of 56 meV the length √(ħ/2mω) is 3.4 Å. The polaron is bound by 698 meV, and its mass is 2100. With the band's anisotropy, the coupling is taken to add to the polaron's mass as α = 13.61 would in a round band. By direction and band, the masses run from about 1.8 to 32 or more, so one mass stands for them only roughly. The polaron's binding and mass are unsure, since so strongly coupled a carrier may well trap itself and hop, which a large polaron's model doesn't describe. None of these numbers for the holes counts as a value, since in r²SCAN another valley at a point near k = (0.09, 0.42, 0.1), or a flat stretch of the band, lies within 0.05 eV of their edge, and the model leaves that out."]}, "run_times": {"this_property": ["r²SCAN DFPT Γ-point phonons, permittivity and Born charges with their ground state (26 atoms, 48 k-points, further k-points of its own for the field's response): 61 s on 16 vCPUs (Intel Xeon).", "r²SCAN single point with band energies, 4 runs (26 atoms, 48 k-points): from 9 s (bands at 30 k-points) to 22 s (bands at 189 k-points) on 16 vCPUs (Intel Xeon), summing to 60 s.", "Together these used 32 vCPU-minutes."]}}